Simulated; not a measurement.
{"formula": "SrCd2Sb2", "space_group": "P-3m1", "property": "the gap and the moments in a hybrid functional", "method": {"name": "a hybrid functional, starting from the crystal as relaxed in r²SCAN+rVV10", "program": "dft", "settings": {"hybrid": "B3LYP"}, "run_in": "B3LYP", "as_run": ["The DFT code calculated the crystal as relaxed in r²SCAN+rVV10, with no atom moved, in B3LYP, which has 20% exact exchange at every range, with parameters fitted to molecules."], "in_general": "Bands and any moments are made self-consistent in the hybrid from the ground state's magnetic order, with atoms held and without spin–orbit coupling. The less a crystal screens, the more exact exchange it needs. In our tests against 125 nonmagnetic solids' measured gaps, HSE06 was mostly nearer where PBE0 gave under 5 eV, which averaged 0.5 too wide. PBE0 was nearer above. Beyond 6.5 eV both fell short. The DFT code gives the levels and the moments, and our own scripts find the band edges among them."}, "notes": ["The DFT code calculated the crystal as relaxed in r²SCAN+rVV10, with no atom moved, in B3LYP, which has 20% exact exchange at every range, with parameters fitted to molecules."], "values": {"band_gap_by_B3LYP_in_eV": 0.87}, "structure": {"cell": {"a": 4.723, "c": 7.816}, "sites": [["Sr", "1a", 0, 0, 0], ["Cd", "2d", "1/3", "2/3", 0.3691], ["Sb", "2d", "1/3", "2/3", 0.7496]], "relaxed_in": "r²SCAN+rVV10", "starting_structure": "a measured one from the Crystallography Open Database"}, "notes_on_the_results": {"notes": ["Band gap (B3LYP): 0.87 eV, indirect, from Γ to a point near k = (0, 0, 0.18). At their nearest, the two edges' k-points lie 0.15 Å⁻¹ apart. The least direct gap is 0.92 eV, at a point near k = (0.01, 0, 0.07). r²SCAN+rVV10's own gap is 0.38 eV, and its least direct gap is 0.43 eV. Here k is in the reciprocal axes of the conventional cell."]}, "run_times": {"this_calculation": ["B3LYP single point (5 atoms, 144 k-points): 15 s on 16 vCPUs (Intel Xeon).", "B3LYP single point with band energies (5 atoms, 144 k-points, bands at 3 k-points): 23 s on 16 vCPUs (Intel Xeon).", "Together these used 10 vCPU-minutes."]}}